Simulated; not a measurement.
{"property": "binding of a point defect to a dislocation", "host": "Ge", "host_structure": "diamond-cubic", "dislocation": "30° Shockley partial", "burgers_vector": "1/6⟨112⟩, 2.32 Å long", "line": "⟨110⟩", "glide_plane": "{111}", "form": "glide set, with its core atoms paired along the line", "defect": "Sb in place of Ge", "series": ["Substitutes for Ge, and its vacancy, at the 30° Shockley partial in Ge, by defect", "Sb in place of Ge at the dislocations of Ge, by dislocation", "Substitutional Sb at the 30° Shockley partial in diamond-cubic elements, by host"], "definition": "The defect's energy in the perfect crystal less that at its best place found at the core, each over the same cell without it, so that a positive value means attraction. The defect is defined by the atoms added and removed, and may take any shape. The main value has the Fermi level at the middle of each method's own gap, and on each side the charge that HSE06 makes stable there, among those found. The cores' own bands keep their filling.", "cell": "A periodic cell of 576 atoms, 16.1 Å long along the line, has two straight dislocations of opposite sign, joined by a ribbon of intrinsic stacking fault. Each lies 19 Å from the nearest other, and the cell was strained to cancel its mean stress, except along the line. One dislocation takes the defect.", "method": "Plane-wave PAW DFT in our DFT code, at 0 K, with no vibrations or spin–orbit coupling. Every run has a cutoff of 330 eV (the middle of its fade, and below the program's default for many elements), with our DFT code's larger frozen core for Ge, and Gaussian smearing of 0.01 eV. r²SCAN relaxed the structures, at its own lattice. The values in HSE06 and a dielectric-dependent r²SCAN hybrid (5.6% exact exchange, which is 1/ε∞ in r²SCAN) are single points on those. Each supercell's energy follows our DFT code's search for lower electronic states, magnetic ones included. The reference is a perfect supercell of 576 atoms with the same length along the line. Forces are under 0.02 eV/Å, at the k-point (¼, ¼, ¼). Charged cells have Kumagai and Oba's correction, with r²SCAN's static permittivity (a mean of 17.7), and the two cells are aligned by the potential at the atoms farthest from the cores. A charge counts only where our own test finds its carriers bound to the defect, and not spread through the cell or along a core. A carrier that only a hybrid's own relaxation would trap is missed.", "search": "At the core the learned potential PET-MAD made 79 relaxations, from unlike sites and from random leaps. At each charge of the main search another learned potential relaxed 59 starts. DFT relaxed 20 structures: the lowest of those and some sites picked for their strain or bonding, and at other charges its own lowest and some with a bond opened. The perfect crystal was searched likewise, with 3 in DFT.", "known_errors": "This kind of calculation missed its small check against measurements. In Si, r²SCAN binds neutral O 44% and neutral B 90% more strongly than measured, and neutral Au 53% more weakly, though measurements average over sites. A weaker check of sites, mostly against images of nitride alloys, passed with 9 of 10: in eight cases in GaN, AlN and diamond (four from one experiment) r²SCAN puts the solute on the observed side of the core, as its size alone would, and in GaN it picks the dislocation that gathers more Al, but not the one that gathers more Mg. Binding energies in other hosts, and the charge levels, are unchecked. In 15 repeats, a cell with 1.8 times the atoms changed r²SCAN's binding by 0.025 eV (3%) on average, and by up to 0.08 eV (20%) for a charged dopant in GaAs. In 5, a longer line changed it by 0.016 eV (1%) on average. In 29 random cases, two searches from different seeds, one twice as wide and neither with exchanges of atoms, gave main values within 0.05 eV in 25. For a vacancy and an interstitial in SiC they differed by 0.6 and 0.7 eV (19 and 66%). In 6 cases the energy at some charge differed by over 0.1 eV, so the other charges and the levels are less sure. On 67 bindings in 14 semiconductors, r²SCAN in VASP differed by 0.024 eV (2%) on average, and at most by 0.18 eV (43%), for Cu in InP. That leaves out five in which VASP ended in another spin state, and those in which it gave no value. In 58 tests of r²SCAN, PBEsol and RPBE on small cells, these settings gave forces within 0.5% of those at 600 eV with the default cores.", "doubts": ["Some of these results are doubtful; see the notes after them."], "charge": {"at_the_core": 1, "in_the_perfect_crystal": 1}, "binding_energy_eV": {"r²SCAN": 0.19, "HSE06": 0.17, "dielectric-dependent r²SCAN hybrid": 0.19}, "agreement": "All find attraction. They span 0.02 eV, or 11% of their mean size.", "by_charge": {"+1": {"r²SCAN at the core": "4 Ge at 2.66–2.68 Å, 0.0 μB", "r²SCAN in the perfect crystal": "4 Ge at 2.63–2.64 Å, 0.0 μB", "binding_eV": {"r²SCAN": 0.19, "HSE06": 0.17}}, "0": {"r²SCAN at the core": "leaves electrons in a band", "r²SCAN in the perfect crystal": "leaves electrons in a band"}, "−1": {"r²SCAN at the core": "3 Ge at 2.59–2.62 Å, 0.0 μB, but not stable while the clean core is neutral, so the core itself may hold these carriers", "r²SCAN in the perfect crystal": "leaves electrons in a band"}, "−3": {"r²SCAN at the core": "leaves electrons in a band", "r²SCAN in the perfect crystal": "not calculated"}}, "charge_levels": {"about": "Transitions between the charges that count, in eV above the perfect crystal's valence edge, so with no shallow, hydrogen-like ones. HSE06 has only the charges that r²SCAN makes stable in or near its gap, at the core or in the crystal. The core's are given only within the window in which the clean core stays neutral, as judged by the clean array's bands and by opening a bond to trap two carriers.", "r²SCAN": {"crystal's_gap": 0.34, "in_the_perfect_crystal": "none found", "window": [0.09, 0.23], "at_the_core": "none found", "binding_eV_with_the_Fermi_level_at_the_window's_ends": [0.19, 0.19]}, "HSE06": {"crystal's_gap": 0.77, "in_the_perfect_crystal": "none found", "window": [0.11, 0.61], "at_the_core": "none found", "binding_eV_with_the_Fermi_level_at_the_window's_ends": [0.17, 0.17]}}, "by_place": {"about": "r²SCAN's binding at each unlike place that it relaxed, with the charge +1 there and in the perfect crystal.", "columns": ["x from the core's middle (Å)", "y", "the clean site's volume (% over the crystal's)", "nearest atoms", "binding (eV)"], "rows": [[2.1, -0.1, 8.5, "4 Ge at 2.66–2.68 Å", 0.19], [-1.9, 0.0, 8.5, "4 Ge at 2.66–2.67 Å", 0.16], [0.1, 0.9, 1.7, "4 Ge at 2.59–2.75 Å", 0.16], [-0.5, -3.3, 4.3, "4 Ge at 2.61–2.74 Å", 0.16], [-0.5, -3.3, 5.8, "4 Ge at 2.61–2.74 Å", 0.15], [1.8, -2.5, 5.8, "4 Ge at 2.66–2.70 Å", 0.15], [11.2, -9.2, 0.1, "4 Ge at 2.63–2.64 Å", 0.01, "between the dislocations"], [-1.1, 4.2, -4.8, "4 Ge at 2.58–2.63 Å", -0.03]]}, "structures_in_r²SCAN": {"about": "Of the main states. Atoms are given in Å from the guest, with z along the line, and at the core y normal to {111}. The crystal's nearest neighbours are 2.46 Å apart. A Löwdin charge depends on its basis, and suits only a comparison of the two places.", "clean_core": {"period_ang": 8.03, "in_8.03_ang_of_line": {"rings_of_3_4_5_or_7_atoms": {"5": 3}, "atoms_without_their_four_usual_neighbours": {}}, "shortest_and_longest_bonds_ang": {"Ge–Ge": [2.41, 2.57]}, "least_and_greatest_bond_angle_deg": [90, 126]}, "at_the_core": {"ang_from_the_core's_middle": 2.1, "side": "level with its middle", "clean_site's_Voronoi_volume_percent_over_the_crystal's": 8.5, "clean_site's_neighbours": {"Ge": 4}, "electron's_potential_energy_at_the_clean_site_over_the_far_atoms'_eV": -0.02, "nearest_atoms": "4 Ge at 2.66–2.68 Å", "ang_off_its_site": 0.03, "host_atoms_that_moved_over_0.3_bonds": 0, "Lowdin_charge_e": 0.32, "moment_added_to_the_cell_muB": 0.0, "charge_correction_eV": 0.04, "atoms": ["Sb 0.00 0.00 0.00", "Ge -2.13 1.12 1.14", "Ge 1.30 0.89 -2.15", "Ge 1.46 0.85 2.07", "Ge -0.22 -2.63 -0.47", "Ge 1.01 -3.34 1.57", "Ge 0.18 -0.04 3.97", "Ge -2.00 3.44 0.41", "Ge 1.43 3.35 -1.89", "Ge 3.68 -0.06 1.86", "Ge 3.56 -0.05 -2.13", "Ge 0.20 -0.04 -4.15", "Ge 0.32 4.16 0.18", "Ge 1.47 3.33 2.15", "Ge -4.20 -0.02 0.70", "Ge -2.62 -3.24 -0.87", "Ge 1.00 -3.33 -2.49", "Ge -1.95 1.04 3.68", "Ge -0.18 -2.48 3.56"]}, "in_the_perfect_crystal": {"nearest_atoms": "4 Ge at 2.63–2.64 Å", "ang_off_its_site": 0.0, "host_atoms_that_moved_over_0.3_bonds": 0, "Lowdin_charge_e": 0.37, "moment_added_to_the_cell_muB": 0.0, "charge_correction_eV": 0.04, "atoms": ["Sb 0.00 0.00 0.00", "Ge 1.25 -0.88 -2.15", "Ge 1.25 -0.88 2.15", "Ge 0.00 2.64 0.00", "Ge -2.49 -0.88 0.00", "Ge -0.01 0.01 4.06", "Ge -0.01 0.01 -4.06", "Ge -2.33 -3.33 0.00", "Ge -3.51 0.01 2.04", "Ge -3.51 0.01 -2.04", "Ge -1.18 3.31 2.04", "Ge 1.17 -3.33 2.02", "Ge 1.17 -3.33 -2.02", "Ge 2.36 3.31 0.00", "Ge 3.53 0.01 2.02", "Ge 3.53 0.01 -2.02", "Ge -1.18 3.31 -2.04"]}}, "notes_on_the_results": {"doubts": ["Our DFT code warned of gap_may_close in HSE06 and the dielectric-dependent r²SCAN hybrid."]}, "run_times": ["r²SCAN relaxation of the host alone in the dipole's cell, with a search for lower electronic states, in our DFT code (576 atoms): 397 s on 32 vCPUs (AMD EPYC).", "a search of a defect's sites and shapes, with the learned potential PET-MAD, 2 runs (576 atoms): 137 to 176 s each on 16 vCPUs (Intel Xeon).", "r²SCAN relaxation of the defect in the dipole's cell, with a search for lower electronic states, in our DFT code, 18 runs (576 atoms): 393 to 1,308 s each on 32 vCPUs (AMD EPYC, Intel Xeon).", "relaxations with a learned potential, and not DFT, 7 runs (576 atoms): 4 to 15 s each on one shared H100.", "r²SCAN relaxation of the defect in the dipole's cell, with a search for lower electronic states, in our DFT code, 2 runs (576 atoms): 40 to 42 s each on one H100.", "r²SCAN relaxation of the host after the guest has left, in the dipole's cell, with a search for lower electronic states, in our DFT code, 2 runs (576 atoms): 27 to 38 s each on one H100.", "HSE06 single point of the defect in the dipole's cell, with a search for lower electronic states, in our DFT code, 2 runs (576 atoms): 50 to 52 s each on one H200.", "HSE06 single point of the host alone in the dipole's cell, with a search for lower electronic states, in our DFT code (576 atoms): 48 s on one H200.", "r²SCAN relaxation of carriers that the clean core traps, in the dipole's cell, with a search for lower electronic states, in our DFT code, 2 runs (576 atoms): 408 to 462 s each on 32 vCPUs (AMD EPYC).", "dielectric-dependent r²SCAN hybrid single point of the defect in the dipole's cell, with a search for lower electronic states, in our DFT code (576 atoms): 68 s on one H100.", "dielectric-dependent r²SCAN hybrid single point of the host alone in the dipole's cell, with a search for lower electronic states, in our DFT code (576 atoms): 66 s on one H200.", "r²SCAN relaxation of the host alone in the perfect supercell, with a search for lower electronic states, in our DFT code (576 atoms): 359 s on 32 vCPUs (AMD EPYC).", "r²SCAN relaxation of the defect in the perfect supercell, with a search for lower electronic states, in our DFT code, 3 runs (576 atoms): 358 to 861 s each on 32 vCPUs (AMD EPYC).", "HSE06 single point of the defect in the perfect supercell, with a search for lower electronic states, in our DFT code (576 atoms): 46 s on one H200.", "HSE06 single point of the host alone in the perfect supercell, with a search for lower electronic states, in our DFT code (576 atoms): 46 s on one H200.", "dielectric-dependent r²SCAN hybrid single point of the defect in the perfect supercell, with a search for lower electronic states, in our DFT code (576 atoms): 62 s on one H200.", "dielectric-dependent r²SCAN hybrid single point of the host alone in the perfect supercell, with a search for lower electronic states, in our DFT code (576 atoms): 62 s on one H200."]}